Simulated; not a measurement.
{"formula": "Sr2CuO2IBr", "space_group": "I4mm", "property": "Bader charges", "method": {"name": "r²SCAN+U+rVV10 (U = 3 eV on Cu), with Bader's analysis of the density", "program": "our DFT code", "known_error": "In our tests on over 100 crystals, our DFT code's and VASP's mean charges of an element differed by 0.01 e in the median, and by about 0.3 e at most, in perchlorates, where our DFT code's match a calculation with all the electrons."}, "notes": ["A Bader charge is not an oxidation state: in a salt it's usually smaller, and in an alloy it also counts how the atoms share the space.", "Our own script averages the atoms' charges, and gives any maximum of the density on a bond between two like atoms of a non-metal or metalloid to those atoms.", "The values leave out spin–orbit coupling.", "The remaining notes are on the crystal's structure and ground state.", "In our tests on ten oxides and oxychlorides of divalent Cu, the gap in r²SCAN with a U missed measured ones by 0.4 eV on average, and was from 1.0 too narrow to 0.4 too wide.", "With spin–orbit coupling a gap in r²SCAN+U+rVV10 is usually too narrow, so it needn't be nearer the real one than the gap without.", "r²SCAN+U+rVV10 can choose the wrong magnetic order, or give one to a crystal that really has none."], "structure": {"cell": {"a": 4.004, "c": 18.53}, "sites": [["Sr", "2a", 0, 0, 0], ["Sr", "2a", 0, 0, 0.1781], ["Cu", "2a", 0, 0, 0.588], ["O", "4b", 0, 0.5, 0.0878], ["I", "2a", 0, 0, 0.4049], ["Br", "2a", 0, 0, 0.751]], "relaxed_in": "r²SCAN+U+rVV10 (U = 3 eV on Cu)", "starting_structure": "a calculated one from the Open Quantum Materials Database"}, "values": {"mean_charges_e": {"Sr": 1.56, "Cu": 1.05, "O": -1.32, "I": -0.74, "Br": -0.78}, "mean_basin_volumes_Å3": {"Sr": 17.0, "Cu": 10.5, "O": 12.8, "I": 43.5, "Br": 34.8}}, "ground_state": {"method": "r²SCAN+U+rVV10", "program": "our DFT code", "energy_above_hull_meV_per_atom": 3, "magnetic_order": "antiferromagnetic"}, "run_times": {"this_property": ["Our DFT code, r²SCAN+U+rVV10 single point with Bader charges (14 atoms, 128 k-points, spin-polarised): 26 s on 16 vCPUs (AMD EPYC)."]}}